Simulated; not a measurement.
{"formula": "YMg14Mn", "space_group": "Amm2", "property": "magnetic ground state among collinear orders", "method": {"name": "r²SCAN", "program": "dft", "known_error": "On metals of V to Ni other than oxides and halides in our tests, it told rightly whether a magnet has a net moment or is an antiferromagnet in 82 of 96, made strong magnets' net moments 14% too large on average, and gave moments to 13 of 22 that have no magnetic order. Its competing phases and elements may have used any of our builds. Put on one zero, their energies agreed within 0.13 meV per atom in nine of ten, but about one magnetic run in fifty ended in another state."}, "notes": ["The moments are spins alone, and a site's is that within a sphere whose radius is about 0.4 of its atom's shortest bond.", "A label such as Mg5 counts that element's sites, in the structure's order.", "Moments that are too large can reverse the polarisation's sign, as they do in iron.", "In our tests r²SCAN made most magnetic metals' net moments too large, a few by over half. A weak moment can be several times too large, and even a large one may not be real."], "caution": "Some of these results are doubtful; see the notes after them.", "values": {"magnetic_order": "ferromagnetic", "kind_of_order_is_decided_in_this_method": true, "net_moment_μB_per_formula_unit": 4.22, "magnetisation_T": 0.13, "site_moments_μB": {"Mg5": -0.04, "Mn": 4.35}, "spin_polarisation_at_fermi_level_percent": -10, "list_of_orders": [{"order": "spins opposed in none of the Mn–Mn pairs at 6.34 Å, all at 6.47 Å and all at 10.25 Å", "energy_meV_per_magnetic_atom": -0.5}, {"order": "parallel spins", "energy_meV_per_magnetic_atom": 0}, {"order": "spins opposed in none of the Mn–Mn pairs at 6.34 Å, none at 6.47 Å and all at 10.25 Å", "energy_meV_per_magnetic_atom": 7.9}, {"order": "spins opposed in none of the Mn–Mn pairs at 6.34 Å, all at 6.47 Å and half at 10.25 Å", "energy_meV_per_magnetic_atom": 10.1}, {"order": "spins opposed in all of the Mn–Mn pairs at 6.34 Å, half at 6.47 Å and none at 10.25 Å", "energy_meV_per_magnetic_atom": 38}]}, "structure": {"cell": {"a": 10.248, "b": 6.343, "c": 11.278}, "sites": [["Y", "2a", 0, 0, 0], ["Mg", "2b", 0.5, 0, 0.0078], ["Mg", "2b", 0.5, 0, 0.5061], ["Mg", "4c", 0.2349, 0, 0.3491], ["Mg", "4c", 0.2578, 0, 0.8409], ["Mg", "4d", 0, 0.2431, 0.7492], ["Mg", "4e", 0.5, 0.2455, 0.2578], ["Mg", "8f", 0.2514, 0.2474, 0.593], ["Mn", "2a", 0, 0, 0.5151]], "relaxed_in": "r²SCAN", "starting_structure": "a calculated one from the Alexandria database"}, "ground_state": {"method": "r²SCAN", "program": "dft", "energy_above_hull_meV_per_atom": 48}, "notes_on_the_results": {"notes": ["By their coarse meshes of k-points, the list's energies can be several meV off.", "The polarisation is averaged over about 0.1 eV, and is negative since it favours the minority spin.", "This is the lowest state found from seven collinear starts. The list's distances and energies, per Mn, are from rougher runs with fewer k-points, on the structure relaxed from parallel spins. With the two compared states relaxed and with the full k-points, the best other state lies 4.9 meV per Mn higher. The list leaves out further states, from +19.4 up."]}}